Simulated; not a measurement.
{"formula": "C30H28Co2N6O10", "space_group": "P-1", "property": "refractive index and optical absorption", "method": {"name": "r²SCAN+rVV10 by independent particles, moved to HSE06's gap, without excitons, local fields, phonons or spin–orbit coupling", "program": "dft", "known_error": "We have no test on magnets, and in our tests on 54 other crystals with direct gaps over 1.2 eV, it missed the refractive index measured below the gap by 3% on average."}, "notes": ["In a magnet one shift for all transitions is crude, and those within an ion's own shell, which colour many such crystals, are missing. Local fields would lower the index and the absorption most for light polarised perpendicular to its layers. In our tests on four layered semiconductors, that index less the one within the layers was 0.2 to 0.6 too high, so a large birefringence may be half the real one, and a small one many times too small or of the wrong sign.", "The onsets share the error of HSE06's gap. In our tests on 44 magnetic insulators of 3d metals, HSE06 missed the measured gap, mostly an edge of absorption, by 0.7 eV on average, and was usually too wide.", "Coordinates of k are in the reciprocal axes of the conventional cell.", "The remaining notes are on the crystal's structure and ground state.", "Without a U, the gap in r²SCAN+rVV10 of a compound with moments on an open d shell can be several times too narrow.", "r²SCAN+rVV10 can choose the wrong magnetic order, or give one to a crystal that really has none."], "caution": "The crystal's structure or ground state is in some doubt; see the notes after the results.", "values": {"refractive_index_at_long_wavelengths": 1.73, "electronic_permittivity": 2.98, "refractive_index_at_589_nm": 1.76, "refractive_index_at_589_nm_by_polarisation": {"at 25° from c": 1.61, "perpendicular to the bc plane": 1.79, "at 7° from b": 1.86}, "birefringence_at_long_wavelengths": 0.23, "birefringence_at_589_nm": 0.254, "abbe_number": 30, "onset_of_direct_absorption_at_1_per_μm_eV": 3.68, "onset_above_band_gap_eV": 0.02, "onset_of_direct_absorption_at_10_per_μm_eV": 5.45, "direct_absorption_at_589_nm_per_μm": 0, "efficiency_of_an_ideal_solar_cell_0.5_μm_thick_by_direct_absorption_percent": 0.2}, "structure": {"cell": {"a": 6.49, "b": 10.105, "c": 12.09, "alpha": 108.7, "beta": 102.52, "gamma": 100.74}, "sites": [["N", "2i", 0.1379, 0.4656, 0.3458], ["N", "2i", 0.1712, 0.745, 0.0346], ["N", "2i", 0.3257, 0.6424, 0.5219], ["H", "2i", -0.0223, 0.168, 0.7819], ["H", "2i", 0.0794, 0.6762, 0.0634], ["H", "2i", 0.0969, 0.295, 0.4139], ["H", "2i", 0.1292, 0.8406, 0.0572], ["H", "2i", 0.2453, 0.6835, 0.3565], ["H", "2i", 0.2008, 0.9746, 0.5946], ["H", "2i", 0.2314, 0.2049, 0.1317], ["H", "2i", 0.2431, 0.1517, 0.4951], ["H", "2i", 0.3355, 0.5184, 0.6365], ["H", "2i", 0.3547, 0.8155, 0.6806], ["H", "2i", 0.3982, 0.3537, 0.147], ["H", "2i", 0.3628, 0.5559, 0.0957], ["H", "2i", 0.3951, 0.2182, 0.3377], ["H", "2i", 0.482, 0.986, 0.0912], ["Co", "2i", 0.032, 0.6428, 0.8368], ["C", "2i", 0.0762, 0.9422, 0.8348], ["C", "2i", 0.1527, 0.1857, 0.8175], ["C", "2i", 0.1667, 0.4089, 0.4351], ["C", "2i", 0.2081, 0.4411, 0.8347], ["C", "2i", 0.2358, 0.607, 0.4011], ["C", "2i", 0.2317, 0.077, 0.8433], ["C", "2i", 0.2838, 0.5174, 0.5452], ["C", "2i", 0.2985, 0.3183, 0.8405], ["C", "2i", 0.3315, 0.9848, 0.5525], ["C", "2i", 0.3552, 0.0845, 0.4962], ["C", "2i", 0.3967, 0.7695, 0.09], ["C", "2i", 0.446, 0.7879, 0.6143], ["C", "2i", 0.4567, 0.0987, 0.888], ["C", "2i", 0.4762, 0.8992, 0.5571], ["C", "2i", 0.4759, 0.6598, 0.1153], ["O", "2i", 0.0169, 0.4361, 0.8465], ["O", "2i", 0.1108, 0.0524, 0.1547], ["O", "2i", 0.1502, 0.8318, 0.8209], ["O", "2i", 0.2441, 0.2976, 0.119], ["O", "2i", 0.3161, 0.5521, 0.8241]], "relaxed_in": "r²SCAN+rVV10", "starting_structure": "a measured one from the Crystallography Open Database"}, "ground_state": {"method": "r²SCAN+rVV10", "program": "dft", "energy_above_hull_meV_per_atom": 167, "magnetic_order": "antiferromagnetic", "kind_of_order_is_decided_in_this_method": false}, "notes_on_the_results": {"notes": ["Every transition is moved up by 1.81 eV, which makes the least direct gap 3.67 eV, as in HSE06. That is also its band gap, to within 0.02 eV.", "The transition across r²SCAN+rVV10's least direct gap, at the zone-boundary point k = (0, 0, 0.5), is forbidden or nearly so: its Kane energy 2|p|²/m is under 0.01 eV. The first transition at that point whose mean Kane energy is 1 eV or more lies 2.10 eV higher.", "Some polarisation reaches 1 per μm at 3.67 eV, and at 4.89 eV all of them do, a spread of 1.21 eV. The first polarisation lies at 33° from b and the last at 25° from c, 83° apart. In between, the strongest absorption falls back to 0.00 per μm, at 4.01 eV.", "Up to 11 eV, the mean ε₂, smoothed by 0.1 eV, has peaks of 0.56 at 4.9 eV, 4.5 at 7.1 eV and 2.7 at 8.1 eV.", "The remaining notes are on the crystal's structure and ground state.", "The magnetic order is undecided, since the lowest states are too close to rank with confidence."]}, "run_times": {"this_property": ["HSE06 single point with band energies (76 atoms, 12 k-points, bands at 5 k-points, spin-polarised): 2.5 min on 32 vCPUs (AMD EPYC).", "r²SCAN+rVV10 single point with independent-particle optics (76 atoms, 72 k-points, 36-point k-mesh for the optics, 322 bands, k·p interpolation between the k-points, spin-polarised): 5.9 min on 16 vCPUs (AMD EPYC).", "r²SCAN+rVV10 single point with independent-particle optics (76 atoms, 72 k-points, 1 k-point for the optics, 107 empty bands, spin-polarised): 10 min on 16 vCPUs (AMD EPYC).", "Together these used 5.6 vCPU-hours."]}}